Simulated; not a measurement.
{"formula": "Pd9CuAl2", "space_group": "P4/mmm", "property": "plasma frequency and Fermi velocity", "method": {"name": "r²SCAN", "program": "The DFT code and BoltzTraP2 26.3.1", "known_error": "In our tests on 28 metals, its plasma frequencies missed the measured ones by 13% in the median and were mostly too high, most of all in the magnets Fe and FeSn, at 1.7 and 2.6 times the measured."}, "notes": ["BoltzTraP2 interpolated the bands from 1944 irreducible k-points. The sums over the Fermi surface are at 300 K, without spin–orbit coupling. The plasma frequency is Drude's, unscreened. All electrons are taken to have one mean free path λ, which isn't calculated. Correlations that make electrons heavier are left out."], "values": {"plasma_frequency_eV": 4.33, "rms_fermi_velocity_1e5_m_per_s": 3.43, "resistivity_times_mean_free_path_1e-16_ohm_m2": 10.6, "lowest_plasma_frequency_eV": 3.96, "highest_plasma_frequency_eV": 4.5, "resistivity_times_mean_free_path_along_best_axis_1e-16_ohm_m2": 10.2, "resistivity_times_mean_free_path_along_worst_axis_1e-16_ohm_m2": 11.4}, "structure": {"cell": {"a": 3.874, "c": 11.506}, "sites": [["Pd", "1a", 0, 0, 0], ["Pd", "2e", 0, 0.5, 0.5], ["Pd", "2g", 0, 0, 0.3331], ["Pd", "4i", 0, 0.5, 0.1666], ["Cu", "1c", 0.5, 0.5, 0], ["Al", "2h", 0.5, 0.5, 0.3312]], "relaxed_in": "r²SCAN", "starting_structure": "a calculated one from the Alexandria database"}, "ground_state": {"method": "r²SCAN", "program": "dft", "energy_above_hull_meV_per_atom": 63, "magnetic_order": "none"}, "notes_on_the_results": {"notes": ["The plasma frequency is 4.50 eV in the ab plane and 3.96 along c, with a root mean square of 4.33. On their own k-mesh, these sums have 0.88 states per eV and atom at the Fermi level.", "The resistivity times λ is 10.2 × 10⁻¹⁶ Ω m² in the ab plane and 11.4 along c, with a harmonic mean of 10.6."]}, "run_times": {"this_property": ["r²SCAN single point with band energies (12 atoms, 256 k-points, bands at 56 k-points): 30 s on 4 vCPUs (Intel Xeon).", "r²SCAN single point with band energies, 10 runs (12 atoms, 256 k-points): from 17 s (bands at 300 k-points) to 56 s (bands at 648 k-points) on 16 vCPUs (Intel Xeon), summing to 4.6 min.", "BoltzTraP2, band interpolation and Boltzmann transport, 5 runs (12 atoms, 10 bands): from 7 s (56 irreducible k-points) to 32 s (1,944 irreducible k-points) on 4 vCPUs (AMD EPYC), summing to 63 s.", "Together these used 80 vCPU-minutes."]}}